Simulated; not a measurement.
{"title": "Selective deposition: Ru(PhEt)(Et-chd) [(1-ethyl-1,4-cyclohexadiene)(ethylbenzene)ruthenium] on a layer of the inhibitor hexyne [3-hexyne] on bare TiN(100)", "layer": {"each_molecule_binds_by": "hexyne → C₆H₉* + ½ H₂", "molecules_in_the_full_cell": 5, "molecules_per_nm2": 2.8, "note": "The layer is taken as given here, whether or not it would form and last at a process's temperature."}, "notation": "A star marks what is bound to the surface, and an inhibitor's group is written as its formula in square brackets.", "series": [{"series": "Selective deposition: Ru(PhEt)(Et-chd) [(1-ethyl-1,4-cyclohexadiene)(ethylbenzene)ruthenium] on a layer of hexyne [3-hexyne] on each surface", "what_changes": "the surface"}, {"series": "Selective deposition: each precursor on a layer of hexyne [3-hexyne] on bare TiN(100)", "what_changes": "the precursor"}, {"series": "Selective deposition: Ru(PhEt)(Et-chd) [(1-ethyl-1,4-cyclohexadiene)(ethylbenzene)ruthenium] on a layer of each inhibitor on bare TiN(100)", "what_changes": "the inhibitor"}], "method": {"slab": "The slab was cut from the bulk crystal, with 4 atomic layers. The lowest 2 are held at the bulk's places. Its pattern was then repeated in a wider cell. Learned potentials proposed the layer's packing. For this record DFT relaxed all but the 80 held atoms of the slab's 235 (Ti₈₀C₃₀H₄₅N₈₀), in a periodic cell of 13.36 by 13.36 Å at 90° (1.78 nm²) that is 30 Å high. Those atoms and that height are the full layer's.", "dft": "Plane-wave PAW DFT, with a cutoff of 510 eV (around which the plane waves fade out), a 2×2 mesh of k-points shifted from Γ by 0.5 and 0.5 of a step, Gaussian smearing of 0.2 eV and a dipole correction. Each gas is one molecule in a box, at the same cutoff. Structures were converged on r²SCAN+rVV10's own forces, to 0.05 eV/Å, or at worst 0.1, unless a doubt says otherwise, by our optimiser, in which a learned potential only chooses the next point. Each energy is then a single point with a search for lower electronic states, magnetic ones included. The values in optB88-vdW and rev-vdW-DF2 are such single points on r²SCAN+rVV10's structures, and not those methods' own minima or saddles.", "search": "The structures were proposed by the potential PET-MAD (PET-MAD-S 1.6, learned from r²SCAN without spin), with D3(BJ) added. For binding, the whole precursor was dropped on the layer from up to 40 starts, and the lowest were briefly annealed with the layer. A reaction's own start counts as bound too, unless the potential's way in to it has a hump that would hinder it. A lower start behind such a hump is noted, or listed as a reaction if it binds by over 1.8 eV. Each search's energies count from the lowest, in DFT, of a few forms of the layer alone, among them any lower one that it had itself made. These reactions were searched, unless a note says otherwise: the sort that is fastest on the clean face and up to two others, at the roomiest places that the layer leaves, and the likeliest of a few sorts of attack on the inhibitor. For each, the precursor was lowered into the layer from up to 40 starts, held with its bonds half made, and annealed. The lowest structures were climbed to saddles, or scanned along those bonds. Where the top was low, the precursor was also drawn back out by stages, to look for a higher point on its way in. DFT then converged the best path's top and its products, but didn't follow the path between them. A saddle has a negative curvature in DFT along the reacting bonds, and may have soft unstable motions besides. Where none was reached, the top is a structure that springs held, without the springs' energy, which can lie above or below the true saddle. Where the way in has a top too, the values are for the one whose free energy at 500 K is estimated to be higher, and each rate takes whichever is higher by its own method and temperature. A second learned potential also annealed some of the best structures, and its structure is used where DFT found that clearly lower. A lower pose or path, or another reaction altogether, may exist.", "states": "All of these are r²SCAN+rVV10's, unless a key names another method. An atom's number is its place in the cell, and a bonded neighbour is any atom within about 1.3 times the sum of the covalent radii, which at a saddle can be a mere contact. Energies count from the surface before the step, with any arriving gas far away. The dipole is the whole cell's, and is positive where its positive end is on top. The room above a site is the mean distance to the inhibitors' nearest heavy atom from points 1.5, 3 and 4.5 Å above it, each counted up to 6 Å. Positions are those of the precursor and the atoms that hold it, with the vacuum along +z.", "rates": "Rates are by transition-state theory, from each named method's energies on r²SCAN+rVV10's structures, with a value for each temperature. The spread is the range of the methods' logarithms. rev-vdW-DF2 and optB88-vdW are close kin, so their agreement shows little. Gases are ideal, with their translation, rigid rotation, symmetry number and spin. Estimated vibrations come from a rule of ours, which turns a gas's rigid motions into soft vibrations and is fitted to calculated ones, so their prefactors are only typical ones. On 919 calculated states, most of them outside that fit, it misses the free energy's thermal part by 12% on average (about 13-fold in a rate at 280 °C), and by far more with bulky ligands, so it's shifted to match a like calculated state where there is one. For a bulky precursor that is bonded or reacting on an insulator's layer, that shift instead comes from fits of ours to how tightly its structure is held, made on about 4,000 calculated states. With each face left out in turn, they miss those states' thermal part by 5% on average (about threefold in a rate at 250 °C). They're less sure in the most crowded states, and at a top that is no saddle. On a conductor's layer the same fits are used, and are less sure, since they were made on insulators. They're corrected there by half of their mean miss on the clean face, for that precursor or else for others. Every site is taken to cover 0.2 nm², to match the calculated one, to ignore its neighbours and to trap each molecule that strikes it while it's empty. Desorption follows from that by detailed balance. “At once” marks a constant over kT/h, about 10¹³ s⁻¹, where this theory fails and no spread is given. A reaction's rate is how fast an unreacted site is converted for good, if that were its only reaction. A product can fall back until its by-product leaves, or until a further step uses it up, which is assumed to take a second. Only the time that a site spends unreacted is counted, so a rate can exceed that step's. The rate includes the wait for a molecule, so it can't exceed the collisions, and methods that all reach that limit may still differ on the barrier. Tunnelling, other conformers and a weakly bound molecule's free gliding are left out, so the spread isn't the whole error. These are single steps on an ideal face, and not rates of growth."}, "known_errors": ["This method's transition states missed our check against measurements: r²SCAN+rVV10 put 18 of 19, mostly of small molecules on silicon and metals, lower against the gas than experiments do, and was off by 0.38 eV on average (76% of their mean size, or 3.7 decades in a rate at 250 °C), and rev-vdW-DF2 by 0.30 eV (59%). A second check judged r²SCAN+rVV10's mean errors by pass marks that we fixed beforehand. Its measurements are mostly of small molecules, and its desorptions mostly of weakly bound ones, near 200 K. The 55 free-energy barriers to desorption from metals were 22% off, mostly too high, which passes, but is no better than guessing one value for all (rev-vdW-DF2 was 30% off, mostly too low, and misses). Without Au and Ag r²SCAN+rVV10's error is 32%, which would miss. The 31 on bare oxides and graphite were 18% off, which passes (rev-vdW-DF2 was 29% off, and misses). The 20 prefactors of desorption were 1.5 decades off, mostly too high, which only just passes, but is no better than guessing one value for all. The 16 free-energy barriers to a first reaction on metals were 26% off, mostly too low, which misses (rev-vdW-DF2 was 26% off, mostly too low, and misses). The 14 free-energy barriers to a layer's decomposition on metals were 51% off, mostly too high, which misses, and is no better than guessing one value for all (rev-vdW-DF2 was 50% off, and misses). The worst was four times too high, in a perfect layer that left its fragments no free site, and 3 more layers gave no value. The 10 chances that a precursor reacts at a collision were 4.2 decades off, too high in 8, which misses, and is no better than guessing one value for all (rev-vdW-DF2 was 4.0 decades off, too high in 8, and misses). About half of those references are our estimates from the dose that saturates a face, whereas the calculation is for its best site. The 12 chances that H₂ or CH₄ reacts at a collision with a metal were 1.6 decades off, too high in 12, which passes (rev-vdW-DF2 was 1.0 decades off, too high in 10, and passes). The 43 full layers' densities were 27% off, which misses. On metals the outcome was right for 42 of 43 molecules that react on heating, and 18 of 27 that leave whole, which misses. Another 5 of its slowest cases hadn't ended. No rate was checked for a precursor of Mo, Ru or Hf, on a native oxide, or for any precursor on a layer.", "The layer is one packing in a small periodic cell, on an ideal slab, and a missing molecule repeats in every cell. A real layer has a range of gaps, and boundaries and dirt, and can spread aside to make room. A co-reactant can also change it, as by hydrolysing a silane's remaining ligands. So these numbers don't say whether a real film grows. No barrier in a layer has been checked against a measurement.", "Forty cases on layers were searched again, from another seed and with twice the effort. In r²SCAN+rVV10, 76 bound states moved by 0.06 eV on average (5% of the binding), and three were lower by 0.2 to 0.9 eV. 126 reactions' tops moved by 0.15 eV (13% of their mean distance from the gas's level): 12 were lower by 0.2 to 1.3 eV, and 14 higher by 0.2 to 1.0. So the fastest rate at 250 °C moved over a hundredfold on 17 of 75 faces. Both searches share their potentials and their rules for sites, and can miss the same path.", "Outside the rates, energies are electronic ones, extrapolated to no smearing, with no zero-point, thermal or entropy terms and no spin–orbit coupling. They hold for this slab and coverage, and the slab's size wasn't varied for this case.", "These are calculated steps on ideal slabs, and no forecast of whether or where a film grows, even where the methods agree. A rule that we built on such steps called 22 of 50 published cases of selective deposition rightly (44%), where always saying “no selectivity” gets 25."], "on_the_full_layer": {"the_layer_alone": {"room_above_the_roomiest_site_Å": 3.0, "work_function_eV": 3.19, "dipole_e_Å": -0.67}, "binding": {"value": {"quantity": "adsorption energy of the whole precursor, which is negative where it binds", "eV": {"r²SCAN+rVV10": -0.85, "optB88-vdW": -1.07, "rev-vdW-DF2": -0.73}, "agreement": "The slab's 3 methods with dispersion agree on the sign, and span 0.34 eV, or 40% of r²SCAN+rVV10's value."}, "held_by": "no bond or hydrogen bond, going by distances", "shortest_distances_Å": {"its H to an inhibitor's C": 2.47}, "height_of_its_Ru_above_the_undisturbed_layer's_highest_heavy_atom_Å": 2.4, "bader_charge_of_the_bound_molecule_e": 0.0}, "reactions": [{"sort": "scission of its Ru–Et-chd bond", "equation": "Ru(PhEt)(Et-chd) → Ru(PhEt)* + Et-chd*"}], "not_searched": ["No attack on the inhibitor was searched, since none of the usual sorts suits it and this precursor.", "The clean face's reaction Ru(PhEt)(Et-chd) → Ru(Et-chd)* + PhEt* wasn't searched here."], "rates": {"celsius": [150, 250, 350], "gas_pressure_Pa": 10, "log10_collisions_with_a_site_per_second": [4.2, 4.1, 4.1], "the_whole_molecule": {"vibrations": "estimated", "entropy_of_adsorption_J_per_mol_K_at_250_C_and_1_bar": -214, "desorption": {"log10_prefactor_per_second_at_250_C": 19.1, "arrhenius_activation_energy_eV_at_250_C": {"r²SCAN+rVV10": 0.74, "optB88-vdW": 0.95}, "log10_rate_constant_per_second": {"r²SCAN+rVV10": [10.2, 12.0, 13.1], "rev-vdW-DF2": [11.8, "at once", "at once"], "optB88-vdW": [7.7, 9.9, 11.4], "spread": [4.1, null, null]}}, "log10_share_of_sites_taken_if_it_did_not_react": {"r²SCAN+rVV10": [-6.1, -7.8, -9.0], "rev-vdW-DF2": [-7.6, -9.1, -10.0], "optB88-vdW": [-3.6, -5.8, -7.3], "spread": [4.0, 3.3, 2.7]}}, "reactions": [{"equation": "Ru(PhEt)(Et-chd) → Ru(PhEt)* + Et-chd*"}]}}, "on_the_layer_with_one_molecule_missing": {"the_layer_alone": {"room_above_the_roomiest_site_Å": 3.6, "work_function_eV": 3.14, "dipole_e_Å": -0.61}, "binding": {"value": {"quantity": "adsorption energy of the whole precursor, which is negative where it binds", "eV": {"r²SCAN+rVV10": -1.04, "optB88-vdW": -1.22, "rev-vdW-DF2": -0.86}, "agreement": "The slab's 3 methods with dispersion agree on the sign, and span 0.36 eV, or 35% of r²SCAN+rVV10's value."}, "held_by": "no bond or hydrogen bond, going by distances", "shortest_distances_Å": {"its H to the face's Ti": 3.06}, "height_of_its_Ru_above_the_undisturbed_layer's_highest_heavy_atom_Å": 0.3, "bader_charge_of_the_bound_molecule_e": -0.01}, "reactions": [{"sort": "scission of its Ru–Et-chd bond", "equation": "Ru(PhEt)(Et-chd) → Ru(PhEt)* + Et-chd*"}], "not_searched": ["No attack on the inhibitor was searched, since none of the usual sorts suits it and this precursor.", "The clean face's reaction Ru(PhEt)(Et-chd) → Ru(Et-chd)* + PhEt* wasn't searched here."], "rates": {"celsius": [150, 250, 350], "gas_pressure_Pa": 10, "log10_collisions_with_a_site_per_second": [4.2, 4.1, 4.1], "the_whole_molecule": {"vibrations": "estimated", "entropy_of_adsorption_J_per_mol_K_at_250_C_and_1_bar": -214, "desorption": {"log10_prefactor_per_second_at_250_C": 19.1, "arrhenius_activation_energy_eV_at_250_C": {"r²SCAN+rVV10": 0.93, "rev-vdW-DF2": 0.74, "optB88-vdW": 1.11}, "log10_rate_constant_per_second": {"r²SCAN+rVV10": [8.0, 10.1, 11.5], "rev-vdW-DF2": [10.2, 11.9, 13.0], "optB88-vdW": [5.9, 8.4, 10.1], "spread": [4.3, 3.5, 2.9]}}, "log10_share_of_sites_taken_if_it_did_not_react": {"r²SCAN+rVV10": [-3.8, -6.0, -7.5], "rev-vdW-DF2": [-6.0, -7.8, -9.0], "optB88-vdW": [-1.7, -4.3, -6.0], "spread": [4.3, 3.5, 3.0]}}, "reactions": [{"equation": "Ru(PhEt)(Et-chd) → Ru(PhEt)* + Et-chd*"}]}}, "run_times": ["annealing of the layer with the learned potential PET-MAD and D3(BJ), 2 runs (220 to 235 atoms): 536 to 1,223 s each on 16 vCPUs (AMD EPYC, Intel Xeon).", "search for the precursor's poses on the layer with the learned potential PET-MAD and D3(BJ), 2 runs (259 to 274 atoms): 2,071 to 3,737 s each on 16 vCPUs (AMD EPYC).", "search for the precursor's reaction in the layer with the learned potential PET-MAD and D3(BJ), 2 runs (259 to 274 atoms): 10,001 to 11,728 s each on 16 vCPUs (AMD EPYC).", "r²SCAN+rVV10 relaxation of a molecule in the DFT code, with the learned potential PET-MAD choosing the steps (39 atoms): 51 s on 16 vCPUs (AMD EPYC).", "r²SCAN+rVV10 single point of a molecule in the DFT code, with a search for lower electronic states (39 atoms): 48 s on 16 vCPUs (AMD EPYC).", "r²SCAN+rVV10 relaxation, with the learned potential PET-MAD choosing the steps, 6 runs (259 to 274 atoms): 160 to 520 s each on 32 vCPUs (AMD EPYC, Intel Xeon).", "anneals by molecular dynamics, and relaxations with a learned potential, and not DFT, 4 runs (259 to 274 atoms): 166 to 270 s each on one shared H100.", "r²SCAN+rVV10 single point, with a search for lower electronic states, 5 runs (259 to 274 atoms): 510 to 1,940 s each on 32 vCPUs (AMD EPYC, Intel Xeon).", "r²SCAN+rVV10 relaxation, with the learned potential PET-MAD choosing the steps, 3 runs (220 to 235 atoms): 79 to 560 s each on 16 vCPUs (AMD EPYC).", "r²SCAN+rVV10 single point, with a search for lower electronic states, 2 runs (220 to 235 atoms): 1,969 to 3,554 s each on 16 vCPUs (Intel Xeon).", "r²SCAN+rVV10 held relaxation, with the learned potential PET-MAD choosing the steps, 2 runs (259 to 274 atoms): 464 to 488 s each on 32 vCPUs (Intel Xeon).", "rev-vdW-DF2 single point, with a search for lower electronic states, 2 runs (220 to 235 atoms): 438 to 1,540 s each on 16 vCPUs (Intel Xeon).", "optB88-vdW single point, with a search for lower electronic states, 2 runs (220 to 235 atoms): 697 to 1,957 s each on 16 vCPUs (AMD EPYC, Intel Xeon).", "rev-vdW-DF2 single point of a molecule in the DFT code, with a search for lower electronic states (39 atoms): 24 s on 16 vCPUs (AMD EPYC).", "optB88-vdW single point of a molecule in the DFT code, with a search for lower electronic states (39 atoms): 28 s on 16 vCPUs (AMD EPYC).", "rev-vdW-DF2 single point, with a search for lower electronic states, 5 runs (259 to 274 atoms): 232 to 594 s each on 32 vCPUs (AMD EPYC, Intel Xeon).", "optB88-vdW single point, with a search for lower electronic states, 5 runs (259 to 274 atoms): 195 to 512 s each on 32 vCPUs (AMD EPYC, Intel Xeon)."]}